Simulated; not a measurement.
{"formula": "TlLa3S6", "space_group": "Cmc2_1", "property": "relaxed structure and formation energy", "method": {"name": "r²SCAN+rVV10", "program": "dft"}, "notes": ["A learned potential took the relaxation's first steps, and DFT finished it. No distortion of lower symmetry was looked for, except any that an order of spins or orbitals brings, so the crystal may be unstable against one.", "The values with spin–orbit coupling rest on a further run, with no atom moved. All the others leave it out.", "The hull is built from a list of measured and predicted phases of these elements, in the same method. Most of those were relaxed by a learned potential and then loosely by DFT, which in a few left the potential's cell as it was.", "Without spin–orbit coupling, which lowers free atoms of Tl, Pb, Bi and Po, the cohesive energy is too high.", "A label such as La1 counts that element's sites, in the structure's order.", "Our list of phases has no other structure of this formula, so none was compared.", "The gap in r²SCAN+rVV10 is typically 20 to 30% too narrow, by our tests."], "values": {"formation_energy_eV_per_atom": -1.947, "energy_above_hull_meV_per_atom": 61, "cohesive_energy_eV_per_atom": 5.3, "band_gap_eV": 1.89, "gap_is_direct": false, "least_direct_gap_eV": 2.02, "density_g_per_cm3": 5.02, "volume_Å3_per_atom": 26.92, "magnetic_order": "none", "formation_energy_with_spin_orbit_eV_per_atom": -1.946, "band_gap_with_spin_orbit_eV": 1.9, "least_direct_gap_with_spin_orbit_eV": 2.02, "dimensions_of_bonding": 3, "is_polar": true, "nearest_neighbours_Å": {"Tl–S": 2.49, "La–S": 2.82}, "neighbours": {"Tl": "4 S (1 at 2.49, 2 at 2.56 and 1 at 2.59 Å) [TlS₄ tetrahedron, angles 96 to 124°]", "La1 and La2": "7 S at 2.82 to 3.10 Å", "S1": "1 Tl at 2.59 Å and 4 La at 3.10 Å", "S2 and S4": "1 Tl at 2.49 to 2.56 Å and 3 La at 2.91 to 3.05 Å", "S3": "4 La at 2.82 to 2.90 Å"}, "shortest_distances_of_other_pairs_Å": {"Tl–La": 3.92}, "lowest_mixture_of_other_formulas": [{"formula": "LaS2", "space_group": "Pnma", "share_of_atoms": 0.6, "formation_energy_eV_per_atom": -2.184, "structure_is_from": "the Materials Project"}, {"formula": "TlLa5S8", "space_group": "I-4", "share_of_atoms": 0.28, "formation_energy_eV_per_atom": -2.313, "structure_is_from": "the Materials Project"}, {"formula": "Tl2S", "space_group": "P3", "share_of_atoms": 0.12, "formation_energy_eV_per_atom": -0.418, "structure_is_from": "the Materials Project"}], "energy_above_that_mixture_meV_per_atom": 61}, "structure": {"cell": {"a": 11.193, "b": 13.984, "c": 6.878}, "sites": [["Tl", "4a", 0, 0.1969, 0], ["La", "4a", 0, 0.4005, 0.3913], ["La", "8b", 0.1873, 0.0999, 0.4695], ["S", "4a", 0, 0.0312, 0.1679], ["S", "4a", 0, 0.2206, 0.6419], ["S", "8b", 0.1611, 0.4743, 0.6796], ["S", "8b", 0.1713, 0.2675, 0.1994]], "relaxed_in": "r²SCAN+rVV10", "before_relaxation": {"source": "a calculated one from the Alexandria database", "space_group": "Cmc2_1", "cell": {"a": 11.217, "b": 14.128, "c": 6.912}, "sites": [["Tl", "4a", 0, 0.1966, 0], ["La", "4a", 0, 0.4006, 0.393], ["La", "8b", 0.188, 0.1, 0.467], ["S", "4a", 0, 0.0307, 0.1673], ["S", "4a", 0, 0.2191, 0.6385], ["S", "8b", 0.1609, 0.4765, 0.6794], ["S", "8b", 0.1716, 0.2681, 0.2003]]}}, "notes_on_the_results": {"notes": ["Through its 4 S, Tl shares edges with 3 La, and corners with 7 La. Through its 7 S, La1 shares edges with 1 Tl and 8 La, and corners with 1 Tl and 2 La. Through its 7 S, La2 shares a face with 1 La, edges with 1 Tl and 5 La, and corners with 3 Tl and 5 La.", "The formation energy is relative to hcp Tl, double hcp La and orthorhombic S₈.", "No moments survive from a start with parallel spins.", "The band gap is indirect, from the zone-boundary point k = (0, 1, 0) to a point near k = (0, 0, 0.38). The least direct gap lies at a point near k = (0, 0, 0.35). Here k is in the reciprocal axes of the conventional cell."], "on_the_method": {"known_error": "On compounds with a large volume per atom in our tests, it missed measured formation enthalpies by 0.06 eV per atom and volumes by 1.7% on average. Its competing phases and elements may have used any of our builds. Put on one zero, their energies agreed within 0.13 meV per atom in nine of ten, but about one magnetic run in fifty ended in another state."}}, "run_times": {"relaxation_and_ground_state": ["The learned potential PET-MAD, first guess at the structure, which DFT may not use (20 atoms): 12 s on 4 vCPUs (AMD EPYC).", "r²SCAN+rVV10 single point, 2 runs (20 atoms, 16 k-points): 16 s and 31 s (spin-polarised) on 4 vCPUs (Intel Xeon).", "r²SCAN+rVV10 single point (20 atoms, 90 k-points): 23 s on 16 vCPUs (Intel Xeon).", "r²SCAN+rVV10 relaxation (20 atoms, 16 k-points, 5 steps): 19 s on 16 vCPUs (Intel Xeon).", "r²SCAN+rVV10 single point with band energies, 2 runs (20 atoms, 16 k-points): 26 s (bands at 33 k-points) and 27 s (bands at 48 k-points) on 16 vCPUs (Intel Xeon).", "r²SCAN+rVV10+SOC single point with band energies (20 atoms, 16 k-points, bands at 13 k-points): 34 s on 16 vCPUs (Intel Xeon).", "Together these used 38 vCPU-minutes."]}}